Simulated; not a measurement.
{"formula": "Sn2IF3", "space_group": "C222_1", "property": "band gap", "method": {"name": "HSE06, without phonons or spin–orbit coupling, but for the values that name the coupling", "program": "dft", "known_error": "In our tests on 31 oxides and halides of Zn, Cd, Ga, In, Ge, Sn or Sb, HSE06's gap was nearly always narrower than the measured one, by 0.55 eV on average."}, "notes": ["The change that spin–orbit coupling makes to the gap is from HSE06 made self-consistent with it.", "Coordinates of k are in the reciprocal axes of the conventional cell."], "structure": {"cell": {"a": 4.418, "b": 14.121, "c": 9.008}, "sites": [["Sn", "8c", 0.0528, 0.141, 0.0382], ["I", "4b", 0, 0.4989, 0.25], ["F", "4b", 0, 0.2068, 0.25], ["F", "8c", -0.0079, 0.2884, 0.9591]], "relaxed_in": "r²SCAN", "starting_structure": "a calculated one from the Materials Project"}, "values": {"band_gap_eV": 3.29, "gap_type": "indirect", "valence_top_at": "zone-boundary point k = (0, 1, 0)", "conduction_bottom_at": "Γ", "least_direct_gap_eV": 3.46, "least_direct_gap_at": "Γ", "band_gap_with_spin_orbit_eV": 3.17, "least_direct_gap_with_spin_orbit_eV": 3.34}, "ground_state": {"method": "r²SCAN", "program": "dft", "energy_above_hull_meV_per_atom": 0, "band_gap_eV": 2.85, "band_gap_with_spin_orbit_eV": 2.74, "magnetic_order": "none"}, "run_times": {"this_property": ["HSE06 single point with band energies (12 atoms, 45 k-points, bands at 10 k-points): 67 s on 16 vCPUs (AMD EPYC).", "HSE06 single point (12 atoms, 12 k-points): 10 s on 16 vCPUs (AMD EPYC).", "HSE06+SOC single point (12 atoms, 12 k-points): 58 s on 16 vCPUs (AMD EPYC).", "Together these used 36 vCPU-minutes."]}}